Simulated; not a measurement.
{"formula": "Ag2GaAlO4", "space_group": "P-3m1", "property": "infrared spectrum", "method": {"name": "r²SCAN, from the harmonic vibrations at Γ and the Born charges", "program": "dft", "known_error": "In our tests of r²SCAN on 200 measured infrared and Raman lines of 41 crystals, half of the frequencies were within 1.6% and nine in ten within 7%, soft ones worst, but no intensity was compared with a measurement."}, "notes": ["By symmetry, the optical modes are 3A1g + 3Eg, seen in Raman spectra alone; and 4A2u + 4Eu, seen in infrared spectra alone.", "The lines are at their harmonic, transverse frequencies. Stability away from Γ wasn't calculated. Only some are described one by one, mostly the strongest. Intensities are areas, averaged over directions and for a mole of the formula as it's written. A relative one has the largest as 100. Brackets give the direction of the field that is absorbed. Only the main shares of the kinetic energy are given. A line with no motion named may still stretch bonds.", "The remaining notes are on the crystal's structure and ground state.", "r²SCAN puts Cu's and Ag's filled d levels too high, so such a compound's gap is typically 0.8 to 1.5 eV too narrow, and can close."], "caution": "Some of these results are doubtful; see the notes after them.", "values": {"infrared_active_lines": 8, "strongest_line_cm-1": 448, "its_intensity_km_per_mol": 1822, "total_intensity_km_per_mol": 5077, "highest_polar_longitudinal_frequency_cm-1": 792, "lines": [{"frequency_cm-1": 39, "symmetry": "Eu (⊥ c)", "relative_intensity": 0, "raman_active": false, "kinetic_energy": "Ga 40%, O 38%, Al 18%"}, {"frequency_cm-1": 380, "symmetry": "Eu (⊥ c)", "relative_intensity": 69, "raman_active": false, "kinetic_energy": "O 71%, Ga 29%", "motion": "stretches Ga–O"}, {"frequency_cm-1": 448, "symmetry": "Eu (⊥ c)", "relative_intensity": 100, "raman_active": false, "kinetic_energy": "Al 52%, O 48%", "motion": "stretches Al–O"}, {"frequency_cm-1": 584, "symmetry": "A2u (∥ c)", "relative_intensity": 93, "raman_active": false, "kinetic_energy": "O 76%", "motion": "stretches Ga–O"}, {"frequency_cm-1": 744, "symmetry": "A2u (∥ c)", "relative_intensity": 14, "raman_active": false, "kinetic_energy": "O 62%, Al 34%", "motion": "stretches Al–O"}], "all_absorbing_lines_cm-1": [39, 90, 236, 351, 380, 448, 584, 744], "their_relative_intensities": [0, 1, 0, 1, 69, 100, 93, 14]}, "structure": {"cell": {"a": 2.931, "c": 12.348}, "sites": [["Ag", "2d", "1/3", "2/3", 0.253], ["Ga", "1a", 0, 0, 0], ["Al", "1b", 0, 0, 0.5], ["O", "2d", "1/3", "2/3", 0.0827], ["O", "2d", "1/3", "2/3", 0.4238]], "relaxed_in": "r²SCAN", "starting_structure": "a calculated one from the Open Quantum Materials Database"}, "ground_state": {"method": "r²SCAN", "program": "dft", "energy_above_hull_meV_per_atom": 8, "magnetic_order": "none"}, "notes_on_the_results": {"notes": ["The second strongest line, at 584 cm⁻¹, is 93% as strong as the strongest, so a small error could make them change places.", "The Born charges, as means over directions and each element's atoms, are 1.17 for Ag, 3.20 for Ga, 3.15 for Al and −2.17 for O."]}, "run_times": {"this_property": ["r²SCAN DFPT Γ-point phonons, permittivity and Born charges with their ground state (8 atoms, 225 k-points, 384-point k-mesh for the field's response in a reduced basis): 2.1 min on 16 vCPUs (AMD EPYC)."]}}